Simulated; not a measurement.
{"formula": "Ni5Al3", "space_group": "Cmmm", "property": "lattice thermal conductivity", "of": {"temperature_K": 600}, "method": {"name": "the phonons' Boltzmann equation with three-phonon, four-phonon and isotope scattering but none by electrons, and wave-like tunnelling between branches, on forces from r²SCAN", "program": "The DFT code, phono3py 4.13 and FourPhonon 1.3, with our own scripts for the force constants", "known_error": "In our test on six metals, against the lattice's part in published calculations that have the electrons' scattering, three came within 15% and three were about 2 to 4 times too high, and four carbides and nitrides that we checked for their high values were 4 to 9 times too high."}, "notes": ["The conductivity is a mean over directions, for the perfect lattice as it is at 0 K, whether or not that survives to this temperature.", "The force constants were fitted to the forces in 140 randomly displaced supercells, without the long-range forces of Born charges, which need a gap.", "In r²SCAN the crystal has no gap, or one of under 0.1 eV. Heat that electrons carry, which is most of a good metal's, is left out, and so is their scattering of phonons. In our test, InAs, InSb and black phosphorus, whose calculated gaps are under 0.1 eV, came within 13% of their measured conductivities. Cu, TiC and θ-TaN came within 15% of the lattice's part in published calculations that have that scattering, but W was 4 times as high. Al was about 2 to 3.5 times as high as published even without it.", "The strongest bonds set the cubic forces' share, which says little of a loosely held atom.", "The carriers' medians are weighted by the heat that each mode carries, and that of the free path needn't be the product of the other two. These medians follow whichever modes still carry the heat, so more scattering can raise them.", "Branches are counted from the lowest at each wavevector.", "The phonons' mesh has 1,274 wavevectors, and a listed mode's share of the heat is that of all its equivalent wavevectors together. The modes nearest Γ also stand for the longer waves that the mesh misses, so their shares, and those of the lowest frequencies, depend on the mesh.", "Tunnelling between branches is in the conductivity, and is left out of the shares of the heat and of the medians. Tunnelling isn't calculated again for any figure in grains, with one isotope or without four-phonon scattering.", "The grains' walls are taken to scatter every phonon.", "The heat capacity and the diffusivity too are the vibrations' alone.", "The supercells' electrons are smeared by 0.2 eV, which weakens any anomaly that comes from the Fermi surface.", "Wavevectors q are in the reciprocal axes of the conventional cell."], "structure": {"cell": {"a": 6.593, "b": 7.385, "c": 3.726}, "sites": [["Ni", "2a", 0, 0, 0], ["Ni", "4e", 0.25, 0.25, 0], ["Ni", "4h", 0.2765, 0, 0.5], ["Al", "2b", 0.5, 0, 0], ["Al", "4j", 0, 0.2206, 0.5]], "relaxed_in": "r²SCAN", "starting_structure": "a calculated one from the Materials Project"}, "values": {"conductivity_W_per_m_K": 5.9, "conductivity_by_axis_W_per_m_K": {"a": 6.2, "b": 6.3, "c": 5.3}, "isotopically_pure_conductivity_W_per_m_K": 6.0, "conductivity_in_100_nm_grains_W_per_m_K": 4.9, "lattice_thermal_diffusivity_mm2_per_s": 1.7, "isochoric_heat_capacity_MJ_per_m3_K": 3.54, "heat_carriers": {"median_free_path_nm": 13, "median_speed_km_per_s": 3.6, "median_lifetime_ps": 3.4, "percent_of_heat_capacity_that_carries_half_the_heat": 1.9}, "frequency_below_which_heat_is_carried_cm-1": {"50%": 101, "90%": 181}, "percent_of_heat_by_frequency_cm-1": {"0 to 50": 16, "50 to 75": 13, "75 to 100": 19, "100 to 125": 18, "125 to 150": 13, "150 to 175": 8, "175 to 200": 5, "200 to 225": 3, "over 225": 3}, "percent_of_heat_by_branch": {"1": 27, "2": 20, "3": 29, "4": 6, "5": 4, "6": 3, "7 to 24": 12}, "modes_that_carry_the_most_heat": [{"branch": 3, "at": "q = (1/7, 0, 0)", "equivalent_wavevectors": 2, "frequency_cm-1": 42, "speed_km_per_s": 5.7, "lifetime_ps": 31, "percent_of_heat": 2.6}, {"branch": 3, "at": "q = (0, 0, 1/13)", "equivalent_wavevectors": 2, "frequency_cm-1": 44, "speed_km_per_s": 6.3, "lifetime_ps": 23, "percent_of_heat": 2.3}, {"branch": 3, "at": "q = (0, 1/7, 0)", "equivalent_wavevectors": 2, "frequency_cm-1": 41, "speed_km_per_s": 6.2, "lifetime_ps": 26, "percent_of_heat": 2.3}, {"branch": 3, "at": "q = (0, 1/7, 1/13)", "equivalent_wavevectors": 4, "frequency_cm-1": 63, "speed_km_per_s": 6.5, "lifetime_ps": 13, "percent_of_heat": 2.2}, {"branch": 3, "at": "q = (1/7, 1/7, 1/13)", "equivalent_wavevectors": 8, "frequency_cm-1": 84, "speed_km_per_s": 6.6, "lifetime_ps": 6.1, "percent_of_heat": 2.0}, {"branch": 3, "at": "q = (1/7, 0, 1/13)", "equivalent_wavevectors": 4, "frequency_cm-1": 68, "speed_km_per_s": 6.5, "lifetime_ps": 7.2, "percent_of_heat": 1.3}, {"branch": 3, "at": "q = (1/7, 1/7, 0)", "equivalent_wavevectors": 4, "frequency_cm-1": 68, "speed_km_per_s": 6.8, "lifetime_ps": 6.4, "percent_of_heat": 1.2}, {"branch": 3, "at": "q = (1/7, 2/7, 1/13)", "equivalent_wavevectors": 8, "frequency_cm-1": 111, "speed_km_per_s": 6.1, "lifetime_ps": 4.4, "percent_of_heat": 1.0}], "heat_capacity_weighted_anharmonic_linewidth_percent_of_frequency": 2.7, "cubic_forces_at_classical_thermal_displacements_percent_of_harmonic": 21, "four_phonon_percent_of_heat_carrying_phonons_scattering": 10, "tunnelling_percent_of_conductivity": 7}, "ground_state": {"method": "r²SCAN", "program": "dft", "energy_above_hull_meV_per_atom": 0, "magnetic_order": "none"}, "notes_on_the_results": {"notes": ["The conductivity would be 11% higher without four-phonon scattering, and 1% lower in the relaxation-time approximation.", "Our own correction for the longest sound waves, which phono3py's mesh samples poorly, gives 8% of the conductivity.", "A separate calculation of its harmonic spectrum, by frozen waves, found no imaginary mode at its own wavevectors."]}, "run_times": {"this_property": ["Drawing of randomly displaced supercells: 1 s on 4 vCPUs (AMD EPYC).", "r²SCAN single point, 144 runs: from 14 s (24 atoms, 60 k-points) to 2.0 min (40 atoms, 98 k-points) on 16 vCPUs, summing to 1.7 h.", "phono3py and FourPhonon, phonon Boltzmann transport with three-phonon scattering and randomly sampled four-phonon processes, after a fit of force constants to given forces (8 atoms, 1,274 three-phonon q-points): 3.2 min on 16 vCPUs (Intel Xeon).", "Together these used 28 vCPU-hours."]}}